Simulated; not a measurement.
{"formula": "Cs2CuAuH6", "space_group": "I4/mmm", "property": "refractive index and optical absorption", "method": {"name": "r²SCAN by independent particles, moved to HSE06's gap, without excitons, local fields, phonons or spin–orbit coupling", "program": "dft", "known_error": "In our tests on 54 crystals with direct gaps over 1.2 eV, it missed the refractive index measured below the gap by 3% on average, while Abbe numbers were about a quarter too high, and absorption near the edge was often only half the measured."}, "notes": ["If p, d or f levels of Au form a band edge, spin–orbit coupling mixes them, which can shrink the spread between polarisations.", "The onsets share the error of HSE06's gap. In our tests on 80 compounds of Cu or Ag, HSE06 missed the measured gap by 0.35 eV on average, and was usually too narrow.", "Coordinates of k are in the reciprocal axes of the conventional cell.", "The remaining notes are on the crystal's structure and ground state.", "The gap in r²SCAN is typically 20 to 30% too narrow, by our tests."], "structure": {"cell": {"a": 6.143, "c": 9.498}, "sites": [["Cs", "4d", 0, 0.5, 0.25], ["Cu", "2a", 0, 0, 0], ["Au", "2b", 0, 0, 0.5], ["H", "4e", 0, 0, 0.1617], ["H", "8h", 0.3106, 0.3106, 0]], "relaxed_in": "r²SCAN", "starting_structure": "a calculated one, made by putting other elements into a structure from the Materials Project or the Crystallography Open Database and relaxing it with the learned potential PET-OMat"}, "values": {"refractive_index_at_long_wavelengths": 2.01, "electronic_permittivity": 4.04, "refractive_index_at_589_nm": 2.16, "refractive_index_at_589_nm_by_polarisation": {"across c": 2.28, "along c": 1.88}, "birefringence_at_long_wavelengths": 0.276, "birefringence_at_589_nm": 0.407, "abbe_number": 7.4, "onset_of_direct_absorption_at_1_per_μm_eV": 3.19, "onset_above_band_gap_eV": 0.17, "onset_of_direct_absorption_at_10_per_μm_eV": 3.21, "direct_absorption_at_589_nm_per_μm": 0, "efficiency_of_an_ideal_solar_cell_0.5_μm_thick_by_direct_absorption_percent": 2.7}, "ground_state": {"method": "r²SCAN", "program": "dft", "energy_above_hull_meV_per_atom": 51, "magnetic_order": "none"}, "notes_on_the_results": {"notes": ["Every transition is moved up by 0.87 eV, which makes the least direct gap 3.19 eV, as in HSE06. The band gap in HSE06 is 3.02 eV, and without phonons nothing is absorbed between the two.", "The transition across r²SCAN's least direct gap, at a point near k = (0.47, 0, 0.01), is allowed: its Kane energy 2|p|²/m is 2.28 eV, as a mean over polarisations (3.4 across c and 0.00 along c).", "Some polarisation reaches 1 per μm at 3.19 eV, and at 3.36 eV all of them do, a spread of 0.17 eV. By axis, it is first reached at 3.19 eV across c and 3.36 eV along c.", "Up to 10 eV, the mean ε₂, smoothed by 0.1 eV, has peaks of 6.6 at 3.5 eV, 2.4 at 4.8 eV, 4.7 at 6.0 eV and 2.9 at 7.7 eV.", "Sunlight (AM1.5G) offers 1.8 mA/cm² above the band gap of 3.02 eV, of which a film 500 nm thick on a mirror, with no reflection at its front, absorbs 1.1 by direct transitions. With only the radiative loss of a perfect absorber with that gap, a film's efficiency would be 2.7%."]}, "run_times": {"this_property": ["HSE06 single point with band energies (10 atoms, 75 k-points, bands at 5 k-points): 7 s on 16 vCPUs (AMD EPYC).", "r²SCAN single point with independent-particle optics (10 atoms, 5×5×5 k-mesh, 68 bands, k·p interpolation between the k-points): 28 s on 4 vCPUs (Intel Xeon).", "r²SCAN single point with independent-particle optics (10 atoms, 5×5×5 k-mesh, 1 k-point for the optics, 16 empty bands): 11 s on 4 vCPUs (Intel Xeon).", "Together these used 4.5 vCPU-minutes."]}}